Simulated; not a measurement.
{"material": "amorphous HfO₂", "defect": "Ca in place of Hf", "method": "These results are calculated by density functional theory, in the hybrid HSE06 unless a key names another functional. The film is modelled by 6 periodic cells, with no surface, which were chosen from 12 for a low energy and a wide gap. First the learned potential PET-MAD-S 1.6 quenched them from the melt at about 70 K/ps, with springs to keep hot anions from pairing. r²SCAN then aged each by keeping whichever of over 100 local disturbances lowered it, and r²SCAN+rVV10 relaxed it to zero stress. Plain r²SCAN then relaxed its atoms once more. Each site is a random Hf atom of a cell. The film only relaxes about the defect, and isn't melted or annealed with it, so an impurity that was there during growth may be bonded otherwise. Our plane-wave PAW DFT code relaxed each charge at fixed volume and spin, first in r²SCAN (500 eV) from distorted starts and from the neighbouring charges' structures, and then in HSE06 (450 eV) from the best of those, at Γ. Spin–orbit coupling and zero-point motion are left out. Charged cells have Kumagai and Oba's correction, and vertical levels that of Gake et al., both in our own code, with the film's dielectric constants from perturbation theory in r²SCAN, at Γ in one to three of its cells.", "known_error": "In our tests, mostly on vacancies, H and main-group guests in oxides and nitrides, a site's thermodynamic level in HSE06 moved by 0.05 eV in VASP at the same structures (root mean square), by 0.2 in a cell four times as large, and by 0.2 with 60% more starts, which moved a mean of six sites by 0.1. Most hardly moved, and a few by 1 eV or more. Those starts moved HSE06's vertical levels by 0.4 eV, and formation energies in both HSE06 and r²SCAN by 0.2, apart from two sites in Si₃N₄. Where we compared them, HSE06's gaps of such cells lay from about 1.5 eV under measured ones (SiO₂ and AlN) to about 1 over (Nb₂O₅), so whether a level near an edge is in a real film's gap isn't settled.", "check_against_measurements": "In HSE06, eleven vertical levels in amorphous oxides were 0.9 eV from measured absorption, photoemission and detrapping energies (root mean square), which misses our bar of 0.6, though an absorption also has the attraction that these leave out. The error in a change was 1.2 eV, against 2.1 for predicting none. HSE06's thermodynamic levels in two silicate glasses failed against redox potentials in melts: under 80% of pairs were in order, and changes were worse than predicting none. A melt compensates each charge and these cells don't, and the errors follow the defect's charge, by about 1 eV for each unit.", "definitions": "A level is the Fermi level at which two relaxed charges are equal in energy, whatever barrier lies between them. A vertical level keeps the atoms of its first charge, and has no attraction between electron and hole. Each method's edges are its own highest filled and lowest empty levels of the same cell with nothing added. They can be tail states, and they and the film's own traps can lie on the miscoordinated atoms that a fast quench leaves. U is the level at which a charge gains an electron less that at which it loses one. It is given only at sites where every carrier is on or beside the defect, and the spin on the Ca changes in both steps with no bond between anions made or broken, so its mean needn't be the difference of the mean levels. A carrier counts as spread if under about half of it lies in a sphere of 15 atoms' volume. So small a cell can't hold a shallow, hydrogen-like state. A state with no unpaired electron is spin-restricted. Each method has its own state of each charge, which is the lowest that it found, except that one with a spread carrier has to be 0.7 eV lower to count, and one with a carrier trapped elsewhere 0.5 eV. Charges that weren't tried can be lower, as the film itself can trap further carriers. A bond is any contact within 0.45 Å of the covalent radii's sum that no third atom bridges at over 80°. Formation energies have the Fermi level at the method's own valence edge, and exchange atoms with fcc Ca and hcp Hf. They leave out what the glass itself gained, where undoing the defect shows a gain. If the Ca held all the change, its formal valence would be the charge plus 4. An atom's spin or share is that in its Voronoi cell.", "charges_tried": ["0", "−1", "−2"], "site": "6 of 6", "place_angstrom": [10.22, 3.78, 3.94], "bonds_of_the_Hf_that_was_there_in_r2scan": "O at 1.98, O at 2.04, O at 2.10, O at 2.12, O at 2.12, O at 2.17, O at 2.44, O at 2.56 Å", "the_host_cells_atoms_by_number_of_bonds_in_r2scan": {"Hf": {"5": 1, "6": 12, "7": 19, "8": 4}, "O": {"2": 3, "3": 42, "4": 25, "5": 2}}, "structure_before_relaxing_made_from_the_r2scan_host": {"lattice_angstrom": [[11.318, 0.218, -0.187], [0.216, 10.967, -0.018], [-0.187, -0.018, 10.689]], "positions_angstrom": {"Hf1": [10.1, 7.27, 6.88], "Hf2": [10.08, 7.34, -0.16], "Hf3": [4.22, 4.71, 1.27], "Hf4": [3.18, 8.56, 7.41], "Hf5": [4.3, 5.72, 5.97], "Hf6": [0.74, 1.91, 9.26], "Hf7": [3.31, 7.65, 10.53], "Hf8": [9.92, 6.94, 3.65], "Hf9": [4.31, 1.42, 3.61], "Hf10": [8.03, 4.73, 6.18], "Hf11": [7.99, 10.23, 10.1], "Hf12": [1.18, 5.61, 9.34], "Hf13": [7.8, 1.91, 4.42], "Hf14": [5.63, 3.45, 8.88], "Hf15": [8.94, 9.8, 5.06], "Hf16": [-0.33, 9.79, 8.67], "Hf17": [8.78, 4.35, 9.51], "Hf18": [6.71, 10.39, 2.45], "Hf19": [6.57, 7.14, 8.35], "Hf20": [2.04, 3.28, 3.38], "Hf21": [1.45, 6.5, 2.17], "Hf22": [1.15, 5.49, 5.66], "Hf23": [7.9, 4.55, 2.11], "Hf24": [3.75, 8.6, 3.21], "Hf25": [6.62, 7.55, 4.53], "Hf26": [10.22, 2.08, 1.03], "Hf27": [1.9, 0.21, 1.03], "Hf28": [3.78, 1.9, 6.77], "Hf29": [4.54, -0.04, 9.56], "Hf30": [0.54, 1.5, 5.99], "Hf31": [6.94, 7.34, 1.05], "Hf32": [6.18, 10.42, 6.59], "Hf33": [1.08, 9.06, 5.13], "Hf34": [10.05, 9.96, 1.89], "Hf35": [8.76, 1.84, 7.6], "O36": [9.69, 5.17, 2.56], "O37": [3.11, 9.21, 5.15], "O38": [9.78, 5.43, 5.28], "O39": [1.72, 8.12, 3.36], "O40": [7.88, 0.41, 6.14], "O41": [3.01, 9.28, 1.21], "O42": [3.91, 9.16, 9.28], "O43": [-0.02, 0.03, 1.91], "O44": [1.46, 3.71, 9.03], "O45": [4.67, 6.93, 7.61], "O46": [5.22, 1.12, 5.49], "O47": [6.82, 5.11, 8.75], "O48": [8.09, 9.11, 1.48], "O49": [5.84, 8.35, 2.53], "O50": [0.67, 3.43, 5.29], "O51": [7.43, 2.56, 8.99], "O52": [6.85, 9.63, 4.55], "O53": [2.89, 4.73, 4.82], "O54": [10.83, 1.2, 7.48], "O55": [6.56, 8.44, 6.69], "O56": [8.64, 3.49, 0.59], "O57": [6.64, 10.46, 8.54], "O58": [4.18, 3.32, 2.84], "O59": [8.41, 6.46, 7.53], "O60": [6.31, 1.42, 3.07], "O61": [10.65, 7.96, 8.67], "O62": [4.65, 7.15, 4.48], "O63": [10.56, 7.67, 1.81], "O64": [8.84, 0.55, 0.82], "O65": [4.28, 10.51, 7.26], "O66": [7.81, 4.04, 4.18], "O67": [8.43, 6.07, 0.42], "O68": [6.09, 5.48, 1.71], "O69": [6.28, 10.68, 0.41], "O70": [13.85, 1.58, 2.38], "O71": [8.97, 2.56, 2.78], "O72": [8.68, 7.77, 5.19], "O73": [9.27, 3.87, 7.57], "O74": [4.69, 10.48, 3.01], "O75": [0.48, 5.53, 3.71], "O76": [0.31, 5.68, 7.47], "O77": [3.1, 5.57, 10.33], "O78": [8.67, 10.98, 3.39], "O79": [-0.68, 5.29, -0.74], "O80": [1.95, 1.55, 7.47], "O81": [4.43, 3.86, 7.11], "O82": [10.03, 2.55, 9.59], "O83": [2.17, 4.61, 1.87], "O84": [4.95, 3.51, 10.67], "O85": [4.87, 1.65, 8.45], "O86": [10.4, 9.15, 3.78], "O87": [9.76, 2.22, 5.3], "O88": [2.78, 1.97, 4.98], "O89": [3.51, 6.84, 1.9], "O90": [2.57, 6.8, 6.28], "O91": [0.65, 10.94, 4.84], "O92": [10.21, 9.42, -0.15], "O93": [1.0, 6.91, 0.3], "O94": [5.38, 7.29, 10.3], "O95": [8.98, 0.03, 8.69], "O96": [7.32, 2.83, 6.29], "O97": [11.37, 7.46, 5.24], "O98": [12.01, 2.19, 11.05], "O99": [2.2, 7.41, 8.86], "O100": [10.13, 9.39, 6.61], "O101": [0.15, 2.76, 2.81], "O102": [7.8, 8.15, 9.74], "O103": [3.03, 0.9, 10.38], "O104": [7.86, 6.76, 3.06], "O105": [1.33, 9.34, 7.2], "O106": [0.72, -0.22, 9.83], "O107": [6.39, 5.84, 5.77], "Ca108": [10.22, 3.78, 3.94]}}, "gap_in_hse06_ev": 5.61, "gap_in_r2scan_ev": 4.49, "levels": [{"charges": "0/−1", "above_valence_edge_in_hse06_ev": 2.09, "below_conduction_edge_in_hse06_ev": 3.52, "above_valence_edge_in_r2scan_ev": 1.09, "notes_on_hse06": ["Here the spin changes on the atoms beside the Ca, and hardly on the Ca itself."]}, {"charges": "−1/−2", "above_valence_edge_in_hse06_ev": 1.34, "below_conduction_edge_in_hse06_ev": 4.27, "above_valence_edge_in_r2scan_ev": 0.65, "notes_on_hse06": ["Here the spin changes on the atoms beside the Ca, and hardly on the Ca itself."]}, {"charges": "0/−2", "above_valence_edge_in_hse06_ev": 1.72, "below_conduction_edge_in_hse06_ev": 3.89, "above_valence_edge_in_r2scan_ev": 0.87}], "vertical_levels": [{"from_charge": "−1", "to_charge": "−2", "above_valence_edge_in_hse06_ev": 3.13, "below_conduction_edge_in_hse06_ev": 2.48}], "states_in_hse06": [{"charge": "0", "unpaired_electrons": 0, "carriers": "on or beside the defect", "lowest_of_the_charges_tried_at_fermi_levels": "below 1.72 eV", "formation_energy_in_r2scan_ev": 5.72, "bonds_of_the_added_Ca": "O at 2.14, O at 2.16, O at 2.20, O at 2.31, O at 2.38, O at 2.38, O at 2.56, O at 2.58 Å", "new_bonds_between_anions": ["O98–O101 at 1.44 Å"], "other_minima": [{"uncorrected_energy_over_this_in_hse06_ev": -0.41, "unpaired_electrons": 0, "carriers": "some trapped elsewhere in the film"}], "unpaired_electrons_tried_in_either_method": [0, 2], "starts": {"HSE06": 3, "r²SCAN": 16}, "largest_force_ev_per_angstrom": 0.045, "relaxed_positions_of_atoms_that_moved_over_0.15_angstrom": {"Hf26": [9.94, 2.04, 0.91], "Hf27": [1.81, 0.15, 1.13], "O36": [9.72, 5.28, 2.43], "O44": [1.45, 3.7, 9.24], "O50": [0.8, 3.35, 5.17], "O56": [8.53, 3.52, 0.47], "O64": [8.7, 0.49, 0.79], "O71": [8.91, 2.54, 2.64], "O87": [9.75, 2.02, 5.32], "O91": [0.81, 10.98, 4.82], "O98": [11.9, 2.4, 11.45], "O101": [0.33, 2.74, 2.2], "O103": [2.72, 0.95, 10.28], "O106": [0.47, -0.08, 10.02], "Ca108": [10.32, 3.76, 3.82]}}, {"charge": "−1", "unpaired_electrons": 1, "carriers": "on or beside the defect", "formation_energy_in_r2scan_ev": 6.81, "correction_included_in_hse06_ev": 0.26, "bonds_of_the_added_Ca": "O at 2.16, O at 2.17, O at 2.22, O at 2.22, O at 2.28, O at 2.35, O at 2.54, O at 2.58 Å", "atoms_with_most_spin": [{"atom": "O101", "spin": 0.58, "from_the_added_atom_angstrom": 2.2, "bonds": "Hf at 2.11, Hf at 2.19, Ca at 2.22 Å"}, {"atom": "O98", "spin": 0.35, "from_the_added_atom_angstrom": 4.2, "bonds": "Hf at 2.06, Hf at 2.13, Hf at 2.16 Å"}], "other_minima": [{"uncorrected_energy_over_this_in_hse06_ev": 0.1, "unpaired_electrons": 1}, {"uncorrected_energy_over_this_in_hse06_ev": 0.68, "unpaired_electrons": 1}], "unpaired_electrons_tried_in_either_method": [1], "starts": {"HSE06": 3, "r²SCAN": 14}, "largest_force_ev_per_angstrom": 0.037, "relaxed_positions_of_atoms_that_moved_over_0.15_angstrom": {"O87": [9.74, 2.02, 5.37], "O101": [0.25, 2.73, 2.53], "O103": [2.86, 0.91, 10.29]}}, {"charge": "−2", "unpaired_electrons": 0, "lowest_of_the_charges_tried_at_fermi_levels": "above 1.72 eV", "formation_energy_in_r2scan_ev": 7.46, "correction_included_in_hse06_ev": 0.61, "bonds_of_the_added_Ca": "O at 2.15, O at 2.17, O at 2.18, O at 2.27, O at 2.28, O at 2.31, O at 2.52, O at 2.65 Å", "unpaired_electrons_tried_in_either_method": [0], "starts": {"HSE06": 2, "r²SCAN": 9}, "largest_force_ev_per_angstrom": 0.032, "relaxed_positions_of_atoms_that_moved_over_0.15_angstrom": {"Hf5": [4.36, 5.81, 6.1], "Hf17": [8.87, 4.35, 9.38], "Hf20": [1.87, 3.25, 3.31], "Hf22": [1.2, 5.36, 5.78], "Hf23": [8.05, 4.61, 2.12], "Hf28": [3.63, 2.47, 6.62], "Hf29": [4.43, 0.03, 9.42], "O36": [9.8, 5.32, 2.55], "O38": [9.72, 5.58, 5.34], "O42": [3.75, 9.21, 9.4], "O46": [4.98, 1.28, 5.59], "O50": [0.69, 3.38, 5.46], "O53": [3.03, 4.36, 5.5], "O56": [8.76, 3.62, 0.52], "O57": [6.58, 10.71, 8.52], "O58": [4.13, 3.4, 2.97], "O65": [4.29, 10.3, 7.34], "O67": [8.52, 6.25, 0.42], "O70": [13.91, 1.62, 2.22], "O71": [8.83, 2.62, 2.67], "O75": [0.85, 5.31, 3.77], "O81": [4.7, 4.14, 7.33], "O84": [4.97, 3.4, 10.76], "O85": [4.64, 1.78, 8.3], "O87": [9.72, 1.95, 5.35], "O88": [2.61, 1.88, 4.86], "O102": [7.58, 8.29, 9.67], "O103": [2.85, 0.93, 10.2], "O107": [6.44, 5.98, 5.9]}}]}